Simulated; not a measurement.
{"formula": "TiCu2P2", "space_group": "P6_3/mmc", "property": "electric field gradients and quadrupole couplings", "method": {"name": "r²SCAN", "program": "dft", "known_error": "In our tests on 74 crystals, none a known magnet or with a U, 83 quadrupole couplings lay typically 10% from the measured ones, but small ones can be far off, and in four salts with nearly degenerate d orbitals Fe's Mössbauer splittings were mostly 1.6 to 3 times too large."}, "notes": ["The gradients are for atoms at rest. Vzz is the tensor's principal value of largest size. A coupling is the size of eQVzz/h, for the isotope's tabulated quadrupole moment Q (Stone, IAEA, INDC(NDS)-0833, 2021)."], "caution": "Some of these results are doubtful; see the notes after them.", "values": {"sites": {"Ti": {"Vzz_1e21_V_per_m2": -1.67, "asymmetry": 0.0, "isotope": "49Ti", "quadrupole_coupling_size_MHz": 9.95, "highest_NQR_line_MHz": 2.13}, "Cu": {"Vzz_1e21_V_per_m2": 0.45, "asymmetry": 0.0, "Vzz_axis": "along c (towards a neighbouring P)", "isotope": "63Cu", "quadrupole_coupling_size_MHz": 2.4, "highest_NQR_line_MHz": 1.2}, "P": {"Vzz_1e21_V_per_m2": 3.47, "asymmetry": 0.0}}}, "structure": {"cell": {"a": 3.72, "c": 11.963}, "sites": [["Ti", "2b", 0, 0, 0.25], ["Cu", "4f", "1/3", "2/3", 0.0698], ["P", "4f", "1/3", "2/3", 0.6294]], "relaxed_in": "r²SCAN", "starting_structure": "a calculated one from the Open Quantum Materials Database"}, "ground_state": {"method": "r²SCAN", "program": "dft", "energy_above_hull_meV_per_atom": 67, "magnetic_order": "antiferromagnetic", "kind_of_order_is_decided_in_this_method": false}, "notes_on_the_results": {"notes": ["By Löwdin's projections, Cu's d orbitals hold 9.70 electrons, and dxy + dx²−y² − (dxz + dyz)/2 − dz² is +0.01, with z along the axis of Vzz. These counts move charge from anions to cations, so they compare only between sites with like neighbours, and to about 0.03 electron. A positive imbalance makes Vzz more positive, but uneven p orbitals, which aren't counted, often outweigh it.", "At Ti and P, a coarser mesh of k-points may change the gradient by up to a quarter, or by 0.04 × 10²¹ V/m² where it is small.", "The gradients are those of the magnetic state, whose order, uneven filling of the orbitals or slight distortion can give a site a gradient or an asymmetry that the structure's symmetry forbids. Where it makes a site's atoms differ, the largest is given. Vzz runs from +0.44 to +0.45 at Cu. An NQR line leaves out the hyperfine field of that order, which would split it.", "The remaining notes are on the crystal's structure and ground state.", "The crystal lies 67 meV per atom above another structure of this formula, one built by analogy with a form of HfCu₂P₂, in space group P-3m1.", "The magnetic order is undecided, since the lowest states are too close to rank with confidence. DFT often gives a metal weak moments that the real one lacks, so this one's may not be real."]}, "run_times": {"this_property": ["r²SCAN single point with electric field gradients, 2 runs (20 atoms, spin-polarised): 38 s (867 k-points) and 52 s (441 k-points) on 16 vCPUs.", "r²SCAN single point (20 atoms, 507 k-points, spin-polarised): 64 s on 16 vCPUs (Intel Xeon).", "Together these used 41 vCPU-minutes."]}}